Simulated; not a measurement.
{"formula": "Fe3Si", "space_group": "Fm-3m", "property": "core-level shift in X-ray photoemission", "of": {"line": "Fe 2p", "reference": "LaFePO, in space group 129"}, "method": {"name": "r²SCAN without spin–orbit coupling, with a core electron lifted to the Fermi level on one atom in a supercell of 32 atoms, and the valence electrons relaxed (ΔSCF). Our own script subtracts the reference crystal's result", "program": "VASP 6.6.1", "known_error": "Our only tests on magnets were ten lines of Fe, Co, Ni, NiO, Co₃Sn₂S₂, CuBi₂O₄ and VN (to which r²SCAN gives moments), of which divalent Cu's lay 1.5 eV below the measured one, and the others from 0.7 below to 0.4 above, while in ionic oxides without moments most lines were about 1 eV too high."}, "notes": ["The sites of Fe are numbered as the structure lists them, and a value without a site is the mean over its atoms.", "A positive shift is a higher binding energy than the reference's. The initial-state part is from the level's depth in the ground state, and the screening part is positive where the hole is screened less well than in the reference. Satellites, vibrations and surfaces are left out.", "The level's depth is from the crystal's own cell, and the screening part from two runs of the supercell with the same settings, with the hole and without. There the hole's atom is a species of its own, and the others may have softer PAW files.", "The reference was calculated at its structure as relaxed in r²SCAN.", "The remaining notes are on the crystal's structure and ground state.", "A real form can lie above another if it is made at high pressure or temperature. DFT can also misrank two forms, as r²SCAN puts rutile above anatase, and hcp Co above bcc.", "r²SCAN puts the magnetic metals Cr, Fe and Co too low in energy beside many of their compounds, so one that has been made can seem unstable, most of all where that element is among its competing phases.", "r²SCAN can give a metal moments that are too large, or that the real one lacks, and can choose the wrong order."], "values": {"binding_energy_from_the_fermi_level_eV": 707.06, "binding_energy_shift_eV": 0.26, "initial_state_part_eV": 0.12, "screening_part_eV": 0.14, "binding_energy_from_the_fermi_level_by_site_eV": {"Fe1": 707.53, "Fe2": 706.82}, "binding_energy_shift_by_site_eV": {"Fe1": 0.74, "Fe2": 0.02}, "initial_state_part_by_site_eV": {"Fe1": 0.2, "Fe2": 0.08}, "screening_part_by_site_eV": {"Fe1": 0.54, "Fe2": -0.06}, "counted_from": "the Fermi level", "reference_counted_from": "the Fermi level"}, "structure": {"cell": {"a": 5.621}, "sites": [["Fe", "4a", 0, 0, 0], ["Fe", "8c", 0.25, 0.25, 0.25], ["Si", "4b", 0.5, 0.5, 0.5]], "relaxed_in": "r²SCAN", "starting_structure": "a measured one from the Crystallography Open Database"}, "ground_state": {"method": "r²SCAN", "program": "our DFT code", "energy_above_hull_meV_per_atom": 15, "magnetic_order": "ferromagnetic"}, "notes_on_the_results": {"notes": ["The spins were started in the crystal's ferromagnetic order. The reference, LaFePO, is calculated with no moments allowed, so any shift includes what the moments themselves do. The calculated moment on Fe, if it is real, would split the line into a multiplet. That is left out, since the level is averaged over both spins, so a spectrum's tallest peak may lie elsewhere. The hole changes its atom's valence moment from 2.7 to 2.0 μB at Fe1 and from 2.1 to 1.2 μB at Fe2. A real line then has satellites, and this is the energy of its best screened part.", "The remaining notes are on the crystal's structure and ground state.", "The crystal lies 15 meV per atom above another structure of this formula, one from our own calculations in space group Pm-3n."]}, "run_times": {"this_property": ["VASP, r²SCAN ground state with its core levels, 2 runs: 1.8 min (4 atoms, 17×17×17 k-mesh, spin-polarised) and 13 min (8 atoms, 648 k-points) on 16 vCPUs (AMD EPYC).", "VASP, r²SCAN ΔSCF core-level binding energy from a ground state and a core-hole run, 3 runs: from 5.3 min (32 atoms, 4×4×4 k-mesh, spin-polarised) to 51 min (64 atoms, 3×3×3 k-mesh) on 16 vCPUs, summing to 67 min.", "Together these used 22 vCPU-hours.", "Its runs, timed or not, include those on its reference."]}}